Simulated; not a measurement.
{"formula": "HfPt4Al3", "space_group": "R-3m", "property": "orbital make-up of the electronic states", "method": {"name": "r²SCAN, with Löwdin's projections of the states", "program": "our DFT code", "known_error": "In our tests on 61 crystals, our DFT code and VASP agreed within 0.05 eV on a centre and 1 point on a share nine times in ten, but another choice of orbitals often changes a share by 10 to 60% of itself, and typically moves a centre by 0.1 eV, or by 0.3 for an early metal's d and 0.7 for a metal's p."}, "notes": ["Our DFT code projects the states on free atoms' orbitals, made orthogonal by Löwdin's method, and our own script averages over energy, so counts and shares are approximate.", "A shell's centre is the mean energy of the middle 80% of its filled states, over all its element's atoms, and its marks are the means around their 10% and 90% points. Its count includes its share of the bonds, so a formally empty shell has one too.", "Energies are from the Fermi level, and states are counted down to −12 eV, or −17 for Hf 5d and Al 3p. A shell may have gaps between its marks, so its centre is a mean and needn't be a level. Weight in a distant band can pull a mark far out, and the centre too.", "Densities of states are of both spins, and are converged to about 5%, except beside narrow peaks and in dips. Those at the Fermi level are averaged over about 0.1 eV, so beside a steep edge they take in its tail.", "The rest of the states lies in shells that aren't named, such as most elements' outer s, or in no orbital, as between the atoms. Most metals' empty p shells aren't projected on, so their neighbours' counts and shares take in part of that weight.", "These states are calculated without spin–orbit coupling, which would split Hf 5d and Pt 5d."], "values": {"filled_shells": {"Hf 5d": {"electrons_per_atom": 2.9, "centre_eV": -3.11, "lower_mark_eV": -6.5, "upper_mark_eV": -0.5}, "Pt 5d": {"electrons_per_atom": 9.0, "centre_eV": -4.48, "lower_mark_eV": -6.6, "upper_mark_eV": -2.5}, "Al 3p": {"electrons_per_atom": 2.3, "centre_eV": -4.95, "lower_mark_eV": -8.8, "upper_mark_eV": -1.2}}, "states_at_the_fermi_level_per_eV_per_atom": 0.31, "mean_states_per_eV_per_atom_in_ranges_from_the_fermi_level": {"−1.5 to 0 eV": 0.35, "−0.3 to 0 eV": 0.23, "0 to 0.3 eV": 0.45, "0 to 1.5 eV": 0.39}, "shares_at_the_fermi_level_percent": {"Pt 5d": 34, "Hf 5d": 28, "Al 3p": 22, "the rest": 15}, "states_at_the_fermi_level_per_eV_per_atom_of_its_element": {"Hf 5d": 0.7, "Pt 5d": 0.21, "Al 3p": 0.18}}, "structure": {"cell": {"a": 4.259, "c": 23.865}, "sites": [["Hf", "3a", 0, 0, 0], ["Pt", "6c", 0, 0, 0.1315], ["Pt", "6c", 0, 0, 0.3955], ["Al", "3b", 0, 0, 0.5], ["Al", "6c", 0, 0, 0.2479]], "relaxed_in": "r²SCAN", "starting_structure": "a calculated one from the Alexandria database"}, "ground_state": {"method": "r²SCAN", "program": "our DFT code", "energy_above_hull_meV_per_atom": 107, "magnetic_order": "none"}, "notes_on_the_results": {"notes": ["Within 1.5 eV of the Fermi level the density of states, per eV and atom and averaged over about 0.1 eV, is highest (0.53) at −1.35 eV. Within 1.5 eV of the Fermi level it is lowest (0.21) at −0.25 eV."]}, "run_times": {"this_property": ["Our DFT code, r²SCAN single point with density of states (8 atoms, 10×10×10 k-mesh, 18×18×18 k-mesh for the density of states): 29 s on 16 vCPUs (AMD EPYC)."]}}